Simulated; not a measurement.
{"molecule": "Y(NH2)(OiPr)2", "what": "How amidodiisopropoxoyttrium ionises, takes up an electron and breaks into ions, in the gas", "formula": "C6H16NO2Y", "ligands": {"NH2": "amido", "OiPr": "isopropoxo"}, "about": "Each species is calculated as one molecule in vacuum, in its lowest form found. Molecules are chosen to fill series, and some have never been made.", "series": ["The ions of M(NH2)(OiPr)2, in the gas", "The ions of Y(OiPr)2X, in the gas", "The ions of Y(NH2)X2, in the gas", "Ions by the loss of NH2 from M(NH2)(OiPr)2, in the gas", "Ions by the loss of X from Y(OiPr)2X, in the gas", "Ions by the loss of NH2 from Y(NH2)X2, in the gas", "Ions by the loss of OiPr from M(NH2)(OiPr)2, in the gas", "Ions by the loss of OiPr from Y(OiPr)2X, in the gas", "Ions by the loss of X from Y(NH2)X2, in the gas"], "method": {"program": "PySCF 2.15.1, with density fitting. Our own code converges most of its orbitals, by direct minimisation, moves the atoms, and does some of its sums in a faster order.", "structures": "Relaxed in ωB97X-D3(BJ) and def2-TZVP (def2-SVP on C and H past 12 atoms), with core potentials beyond Kr, and with diffuse s and p functions for an anion. Differences of its forces gave the harmonic vibrations. Hirshfeld's charges and spins rest on spherical, spin-restricted Hartree–Fock atoms in their ground configurations, with fractional fillings.", "search": "A neutral's shapes, conformers and spins were searched with the learned potential OrbMol-v2, and then with DFT. Each ion was relaxed in its likely spins, first in def2-SVP, from the neutral's structure, from forms that the potential proposed and, with up to 8 atoms, from stretched and bent ones. It's the lowest form that any start reached, even if its bonds changed. Other isomers weren't searched for, and may lie lower.", "energies": "Differences of single points on those structures, with all electrons and scalar relativity (X2C), in x2c-TZVPPall with diffuse s, p and d functions (on H, x2c-TZVPall with a diffuse s). Each electronic state is the lowest found in ωB97X-D3(BJ), and the other methods start from it. Open shells are unrestricted, and so is a singlet where that was found to lower it. The main method is ωB97M-V, whose VV10 term is added after convergence, and B2GP-PLYP is a double hybrid. Each species has the spin that is lowest in ωB97M-V, unless all three other functionals put another lower. PBE0, and r²SCAN more so, tend to spread a hole or an extra electron too widely, which makes such ions too stable. An anion counts only if it holds its electron, in ωB97M-V and at its own structure, since the energy of one that doesn't depends on the basis.", "shared_terms": "Every method's value includes the same spin–orbit shift, from two-component X2C with Boettger's screening, in a split-valence basis, with 30% exact and 70% non-collinear Slater exchange, whose spin part is scaled where a transition metal's spin would otherwise change. In tests that scaling itself lowered a state by up to 0.14 eV (2% of an ionisation energy), and which states had it isn't recorded. The shift can also miss much of a degenerate level's lowering, which matters most in small radicals of heavy metals. Adiabatic values and thresholds are for 0 K, with the same unscaled zero-point energies. Vertical ones have none. An affinity is positive where the anion lies below the neutral.", "neutrals_whose_search_was_refined_in_PBE0-D3(BJ)_in_dft": ["Y(NH2)(OiPr)2", "Y(OiPr)2", "NH2", "OiPr"]}, "checks_against_measurements": ["On 24 measured vertical ionisation energies of transition metals' compounds (d⁰ and d¹⁰ halides and oxides, metallocenes and two carbonyls), ωB97M-V is off by a mean of 0.22 eV (2.3%), which passes the limit of 5% that was set beforehand, as do its trends. It had no case like this one, so this counts as unchecked.", "On 23 measured adiabatic ionisation energies of transition metals' compounds (small oxides, carbonyls, Cp compounds and three monofluorides), ωB97M-V is off by a mean of 0.22 eV (2.9%), which passes the limit of 5% that was set beforehand, as do its trends. It had no case like this one, so this counts as unchecked.", "On 36 measured adiabatic electron affinities of transition metals' compounds (mostly oxides and carbonyls, with only two halides), ωB97M-V is off by a mean of 0.20 eV (9.8%), which passes the limit of 12% that was set beforehand, as do its trends. It had no case like this one, so this counts as unchecked.", "On 14 measured vertical detachment energies (two thirds of them of metal halides' closed-shell anions), ωB97M-V is off by a mean of 0.13 eV (2.7%), but that is too few to judge. It gave no value for 1 more. Its mean signed error is -2.0%, and its largest is 0.22 eV. Its differences between related molecules are 17% off, and 5 of the 5 that are clearly not zero have the right sign. The other methods' mean errors are PBE0-D3(BJ) 11.1% on 14, r²SCAN-D4 15.0% on 14, B2GP-PLYP-D3(BJ) 5.4% on 14, CCSD(T) 1.2% on 14.", "On 16 measured thresholds of dissociative ionisation (of halomethanes, three hydrides and three carbonyls), ωB97M-V is off by a mean of 0.25 eV (2.1%), which passes the limit of 3% that was set beforehand, as do its trends. It had no case like this one, so this counts as unchecked.", "Vertical affinities and the other thresholds have no check of their own."], "check_of_the_search": "120 of these molecules, of up to 25 atoms, were drawn at random and calculated again from other starts, with twice the search. Of 63 main-group ones, 59 kept their ionisation energies and adiabatic affinity within 0.05 eV (about 0.5% of an ionisation energy), and in 1 a value changed by over 0.2 eV or only one search found the ion. Of 57 with a transition metal, 54 kept their ionisation energies and adiabatic affinity within 0.05 eV (about 0.5% of an ionisation energy), and in none a value changed by over 0.2 eV or only one search found the ion.", "check_in_a_second_code": "Psi4 1.11 repeated ωB97M-V's single points for 56 small molecules drawn at random, from its own first guess and with no search for the electronic state. Of 99 adiabatic ionisation energies and affinities, 88 agree within 0.02 eV (about 0.2% of an ionisation energy, or 1% of an affinity), and 9 differ by over 0.1 eV. In 8 of those Psi4's total energies are the higher, as they would be if it stopped in a higher state. The median difference is 0.3 meV. ", "ionisation": {"vertical_ionisation_energy": {"eV": {"ωB97M-V": 8.69, "PBE0-D3(BJ)": 8.32, "r²SCAN-D4": 7.95, "B2GP-PLYP-D3(BJ)": 8.6}, "agreement": "They agree on its sign, and span 0.74 eV (9% of ωB97M-V's).", "of_which_eV": {"spin–orbit": 0.0}}, "adiabatic_ionisation_energy": {"eV": {"ωB97M-V": 7.94, "PBE0-D3(BJ)": 7.78, "r²SCAN-D4": 7.65, "B2GP-PLYP-D3(BJ)": 7.86}, "agreement": "They agree on its sign, and span 0.29 eV (4% of ωB97M-V's).", "of_which_eV": {"zero-point": -0.01, "spin–orbit": 0.0}}, "the_ion's_relaxation_from_the_neutral's_structure_in_ωB97M-V_eV": -0.74, "the_orbital_that_is_emptied_in_ωB97M-V": {"percent_on": {"N 2p": 89, "Y 4d": 7}, "rms_radius_Å": 1.3, "without_that_electron_it_is_a": "doublet"}}, "attachment": {"vertical_electron_affinity": {"eV": {"ωB97M-V": 0.05, "PBE0-D3(BJ)": 0.27, "r²SCAN-D4": 0.32, "B2GP-PLYP-D3(BJ)": 0.17}, "agreement": "They leave its sign open, as one is within 0.05 eV of zero, and span 0.27 eV.", "of_which_eV": {"spin–orbit": 0.0}}, "adiabatic_electron_affinity": {"eV": {"ωB97M-V": 0.3, "PBE0-D3(BJ)": 0.47, "r²SCAN-D4": 0.52, "B2GP-PLYP-D3(BJ)": 0.4}, "agreement": "They agree on its sign, and span 0.22 eV (73% of ωB97M-V's).", "of_which_eV": {"zero-point": 0.06, "spin–orbit": 0.0}}, "anion's_vertical_detachment_energy": {"eV": {"ωB97M-V": 0.5, "PBE0-D3(BJ)": 0.66, "r²SCAN-D4": 0.66, "B2GP-PLYP-D3(BJ)": 0.6}, "agreement": "They agree on its sign, and span 0.16 eV (32% of ωB97M-V's).", "of_which_eV": {"spin–orbit": 0.0}}, "the_ion's_relaxation_from_the_neutral's_structure_in_ωB97M-V_eV": -0.19, "the_extra_electron's_orbital_in_the_relaxed_anion_in_ωB97M-V": {"percent_on": {"Y 5s": 44, "Y 4d": 17, "beyond the free atoms' filled and partly filled shells": 36}, "rms_radius_Å": 2.9, "without_that_electron_it_is_a": "singlet"}}, "breaking": {"a_threshold_is": "The least energy that an electron has to bring, for two parts at rest in their lowest forms. An ion can appear later than that, since no barrier or rate of breaking is calculated, and attachment happens only at the molecule's resonances, which aren't calculated either. A negative threshold means that the step gives out energy. To break a bond into neutrals or an ion pair, an electron usually has to excite the molecule first, which can take several eV more than the energy given. Only the breaks that are listed were calculated, and another, such as one within a ligand or the loss of H2 or HX, may need less.", "breaks": [{"parts": [{"species": "Y(OiPr)2", "name": "diisopropoxoyttrium", "spins": {"Y(OiPr)2": "doublet", "Y(OiPr)2⁺": "singlet", "Y(OiPr)2⁻": "singlet"}, "in_ωB97M-V_eV": {"adiabatic ionisation energy": 5.28, "adiabatic electron affinity": 0.82}}, {"species": "NH2", "name": "amino radical", "spins": {"NH2": "doublet", "NH2⁺": "triplet", "NH2⁻": "singlet"}, "in_ωB97M-V_eV": {"adiabatic ionisation energy": 11.11, "adiabatic electron affinity": 0.67}}], "thresholds": [{"bond dissociation energy at 0 K": "Y(NH2)(OiPr)2 → Y(OiPr)2 + NH2", "eV": {"ωB97M-V": 4.1, "PBE0-D3(BJ)": 3.85, "r²SCAN-D4": 3.81, "B2GP-PLYP-D3(BJ)": 3.97}, "agreement": "They agree on its sign, and span 0.29 eV (7% of ωB97M-V's).", "of_which_eV": {"zero-point": -0.13, "spin–orbit": 0.0}}, {"dissociative ionisation": "e⁻ + Y(NH2)(OiPr)2 → Y(OiPr)2⁺ + NH2 + 2 e⁻", "eV": {"ωB97M-V": 9.39, "PBE0-D3(BJ)": 9.18, "r²SCAN-D4": 9.1, "B2GP-PLYP-D3(BJ)": 9.3}, "agreement": "They agree on its sign, and span 0.29 eV (3% of ωB97M-V's).", "of_which_eV": {"zero-point": -0.1, "spin–orbit": 0.0}, "dissociation_energy_of_Y(NH2)(OiPr)2⁺_into_these_in_ωB97M-V_eV": 1.44}, {"dissociative ionisation": "e⁻ + Y(NH2)(OiPr)2 → Y(OiPr)2 + NH2⁺ + 2 e⁻", "eV": {"ωB97M-V": 15.21, "PBE0-D3(BJ)": 14.95, "r²SCAN-D4": 14.89, "B2GP-PLYP-D3(BJ)": 15.05}, "agreement": "They agree on its sign, and span 0.32 eV (2% of ωB97M-V's).", "of_which_eV": {"zero-point": -0.19, "spin–orbit": 0.0}, "dissociation_energy_of_Y(NH2)(OiPr)2⁺_into_these_in_ωB97M-V_eV": 7.27}, {"dissociative attachment": "e⁻ + Y(NH2)(OiPr)2 → Y(OiPr)2⁻ + NH2", "eV": {"ωB97M-V": 3.28, "PBE0-D3(BJ)": 3.14, "r²SCAN-D4": 3.17, "B2GP-PLYP-D3(BJ)": 3.2}, "agreement": "They agree on its sign, and span 0.14 eV (4% of ωB97M-V's).", "of_which_eV": {"zero-point": -0.17, "spin–orbit": 0.0}, "dissociation_energy_of_Y(NH2)(OiPr)2⁻_into_these_in_ωB97M-V_eV": 3.58}, {"dissociative attachment": "e⁻ + Y(NH2)(OiPr)2 → Y(OiPr)2 + NH2⁻", "eV": {"ωB97M-V": 3.43, "PBE0-D3(BJ)": 3.31, "r²SCAN-D4": 3.28, "B2GP-PLYP-D3(BJ)": 3.32}, "agreement": "They agree on its sign, and span 0.15 eV (4% of ωB97M-V's).", "of_which_eV": {"zero-point": -0.14, "spin–orbit": 0.0}, "dissociation_energy_of_Y(NH2)(OiPr)2⁻_into_these_in_ωB97M-V_eV": 3.73}, {"ion pair": "e⁻ + Y(NH2)(OiPr)2 → Y(OiPr)2⁺ + NH2⁻ + e⁻", "eV": {"ωB97M-V": 8.72, "PBE0-D3(BJ)": 8.64, "r²SCAN-D4": 8.57, "B2GP-PLYP-D3(BJ)": 8.66}, "agreement": "They agree on its sign, and span 0.15 eV (2% of ωB97M-V's).", "of_which_eV": {"zero-point": -0.11, "spin–orbit": 0.0}}]}, {"parts": [{"species": "Y(NH2)(OiPr)", "name": "amido(isopropoxo)yttrium", "spins": {"Y(NH2)(OiPr)": "doublet", "Y(NH2)(OiPr)⁺": "singlet", "Y(NH2)(OiPr)⁻": "singlet"}, "in_ωB97M-V_eV": {"adiabatic ionisation energy": 5.33, "adiabatic electron affinity": 0.79}}, {"species": "OiPr", "name": "isopropoxyl radical", "spins": {"OiPr": "doublet", "OiPr⁺": "singlet", "OiPr⁻": "singlet"}, "in_ωB97M-V_eV": {"adiabatic ionisation energy, to OiPr⁺ (rearranged)": 5.56, "adiabatic electron affinity": 1.72}, "notes": ["OiPr⁺ has 1 stretched or broken C–H bond (1.89 Å) and 1 new O–H contact at a bonding distance (0.98 Å).", "In the search's def2-SVP, the lowest form with the neutral's bonds is a triplet 4.2 eV higher, which may not be a minimum."]}], "thresholds": [{"bond dissociation energy at 0 K": "Y(NH2)(OiPr)2 → Y(NH2)(OiPr) + OiPr", "eV": {"ωB97M-V": 4.94, "PBE0-D3(BJ)": 4.67, "r²SCAN-D4": 4.67, "B2GP-PLYP-D3(BJ)": 4.93}, "agreement": "They agree on its sign, and span 0.27 eV (5% of ωB97M-V's).", "of_which_eV": {"zero-point": -0.08, "spin–orbit": 0.0}}, {"dissociative ionisation": "e⁻ + Y(NH2)(OiPr)2 → Y(NH2)(OiPr)⁺ + OiPr + 2 e⁻", "eV": {"ωB97M-V": 10.27, "PBE0-D3(BJ)": 10.04, "r²SCAN-D4": 9.99, "B2GP-PLYP-D3(BJ)": 10.33}, "agreement": "They agree on its sign, and span 0.34 eV (3% of ωB97M-V's).", "of_which_eV": {"zero-point": -0.05, "spin–orbit": 0.0}, "dissociation_energy_of_Y(NH2)(OiPr)2⁺_into_these_in_ωB97M-V_eV": 2.33}, {"dissociative ionisation": "e⁻ + Y(NH2)(OiPr)2 → Y(NH2)(OiPr) + OiPr⁺ (rearranged) + 2 e⁻", "eV": {"ωB97M-V": 10.51, "PBE0-D3(BJ)": 10.32, "r²SCAN-D4": 10.36, "B2GP-PLYP-D3(BJ)": 10.52}, "agreement": "They agree on its sign, and span 0.20 eV (2% of ωB97M-V's).", "of_which_eV": {"zero-point": -0.03, "spin–orbit": 0.0}, "dissociation_energy_of_Y(NH2)(OiPr)2⁺_into_these_in_ωB97M-V_eV": 2.56}, {"dissociative attachment": "e⁻ + Y(NH2)(OiPr)2 → Y(NH2)(OiPr)⁻ + OiPr", "eV": {"ωB97M-V": 4.16, "PBE0-D3(BJ)": 3.98, "r²SCAN-D4": 4.06, "B2GP-PLYP-D3(BJ)": 4.18}, "agreement": "They agree on its sign, and span 0.20 eV (5% of ωB97M-V's).", "of_which_eV": {"zero-point": -0.12, "spin–orbit": 0.0}, "dissociation_energy_of_Y(NH2)(OiPr)2⁻_into_these_in_ωB97M-V_eV": 4.46}, {"dissociative attachment": "e⁻ + Y(NH2)(OiPr)2 → Y(NH2)(OiPr) + OiPr⁻", "eV": {"ωB97M-V": 3.22, "PBE0-D3(BJ)": 3.04, "r²SCAN-D4": 3.0, "B2GP-PLYP-D3(BJ)": 3.16}, "agreement": "They agree on its sign, and span 0.22 eV (7% of ωB97M-V's).", "of_which_eV": {"zero-point": -0.13, "spin–orbit": 0.0}, "dissociation_energy_of_Y(NH2)(OiPr)2⁻_into_these_in_ωB97M-V_eV": 3.52}, {"ion pair": "e⁻ + Y(NH2)(OiPr)2 → Y(NH2)(OiPr)⁺ + OiPr⁻ + e⁻", "eV": {"ωB97M-V": 8.55, "PBE0-D3(BJ)": 8.42, "r²SCAN-D4": 8.32, "B2GP-PLYP-D3(BJ)": 8.56}, "agreement": "They agree on its sign, and span 0.24 eV (3% of ωB97M-V's).", "of_which_eV": {"zero-point": -0.1, "spin–orbit": 0.0}}]}], "notes": ["In ωB97M-V the lowest dissociative ionisation here is e⁻ + Y(NH2)(OiPr)2 → Y(OiPr)2⁺ + NH2 + 2 e⁻, at 9.39 eV. It's the lowest in the other methods too.", "In ωB97M-V the lowest dissociative attachment here is e⁻ + Y(NH2)(OiPr)2 → Y(NH2)(OiPr) + OiPr⁻, at 3.22 eV. It's the lowest in the other methods too."]}, "structures": [{"species": "Y(NH2)(OiPr)2", "spin": "singlet", "in_ωB97X-D3(BJ)": {"parts": [{"part": "Y", "count": 1, "Hirshfeld_charge_e": 0.92}, {"part": "NH2", "count": 1, "distances_Å": {"Y–N": 2.163}, "Hirshfeld_charge_e": -0.3}, {"part": "OiPr", "count": 2, "distances_Å": {"Y–O": 2.036}, "Hirshfeld_charge_e": -0.31}], "angles_degrees": {"N–Y–O": [118], "O–Y–O": [125]}, "zero_point_energy_eV": 5.989, "atoms_Å": "Y 0.000 0.000 0.000; N -0.291 -1.332 -1.679; H -0.467 -2.330 -1.644; H -0.281 -1.084 -2.662; C 2.095 3.596 -0.464; C 0.588 3.342 -0.499; C -0.138 4.093 0.616; O 0.330 1.968 -0.407; H 2.326 4.667 -0.581; H 2.595 3.043 -1.275; H 2.513 3.255 0.499; H 0.201 3.710 -1.471; H 0.019 5.181 0.539; H -1.221 3.896 0.570; H 0.233 3.758 1.600; C -1.447 -0.808 3.837; C -0.085 -1.143 3.230; C 1.051 -0.431 3.965; O -0.068 -0.805 1.870; H -2.248 -1.329 3.289; H -1.501 -1.107 4.896; H -1.632 0.277 3.774; H 0.075 -2.236 3.325; H 1.082 -0.714 5.030; H 2.022 -0.688 3.512; H 0.917 0.662 3.900"}}, {"species": "Y(NH2)(OiPr)2⁺", "spin": "doublet", "⟨S²⟩_in_ωB97M-V": 0.75, "starts_relaxed": {"by the learned potential": 38, "by DFT": 3}, "in_ωB97X-D3(BJ)": {"parts": [{"part": "Y", "count": 1, "Hirshfeld_charge_e": 1.07, "Hirshfeld_spin": 0.04}, {"part": "NH2", "count": 1, "distances_Å": {"Y–N": 2.466}, "Hirshfeld_charge_e": 0.3, "Hirshfeld_spin": 0.95}, {"part": "OiPr", "count": 2, "distances_Å": {"Y–O": 1.959}, "Hirshfeld_charge_e": -0.18, "Hirshfeld_spin": 0.01}], "angles_degrees": {"N–Y–O": [101], "O–Y–O": [116]}, "zero_point_energy_eV": 5.984, "atoms_Å": "Y 0.000 0.000 0.000; N -1.979 -0.784 -1.247; H -2.601 -1.548 -0.966; H -2.424 -0.315 -2.042; C 1.139 3.936 0.214; C -0.218 3.333 -0.123; C -1.257 3.580 0.963; O -0.074 1.930 -0.331; H 1.062 5.028 0.328; H 1.869 3.728 -0.583; H 1.520 3.520 1.162; H -0.577 3.765 -1.075; H -1.424 4.659 1.108; H -2.221 3.119 0.697; H -0.916 3.156 1.922; C -2.267 -0.038 3.312; C -0.835 -0.543 3.190; C 0.158 0.316 3.963; O -0.462 -0.577 1.815; H -2.957 -0.677 2.738; H -2.595 -0.043 4.362; H -2.342 0.995 2.934; H -0.783 -1.581 3.564; H -0.082 0.320 5.037; H 1.183 -0.069 3.846; H 0.126 1.358 3.602"}}, {"species": "Y(NH2)(OiPr)2⁻", "spin": "doublet", "⟨S²⟩_in_ωB97M-V": 0.75, "starts_relaxed": {"by the learned potential": 38, "by DFT": 3}, "in_ωB97X-D3(BJ)": {"parts": [{"part": "Y", "count": 1, "Hirshfeld_charge_e": 0.21, "Hirshfeld_spin": 0.92}, {"part": "NH2", "count": 1, "distances_Å": {"Y–N": 2.198}, "Hirshfeld_charge_e": -0.37, "Hirshfeld_spin": 0.02}, {"part": "OiPr", "count": 2, "distances_Å": {"Y–O": 2.069}, "Hirshfeld_charge_e": -0.42, "Hirshfeld_spin": 0.03}], "angles_degrees": {"N–Y–O": [108], "O–Y–O": [111]}, "zero_point_energy_eV": 5.927, "atoms_Å": "Y 0.000 0.000 0.000; N -1.801 -0.690 -1.055; H -2.377 -1.490 -0.817; H -2.223 -0.261 -1.871; C 1.341 4.064 0.240; C -0.018 3.409 -0.028; C -0.993 3.666 1.128; O 0.129 2.050 -0.249; H 1.250 5.158 0.369; H 2.027 3.863 -0.598; H 1.789 3.637 1.153; H -0.446 3.889 -0.938; H -1.162 4.745 1.293; H -1.962 3.185 0.916; H -0.593 3.225 2.057; C -1.979 0.027 3.511; C -0.532 -0.451 3.339; C 0.441 0.447 4.113; O -0.191 -0.498 1.998; H -2.660 -0.626 2.942; H -2.289 0.026 4.572; H -2.084 1.051 3.114; H -0.462 -1.473 3.777; H 0.211 0.465 5.194; H 1.473 0.088 3.977; H 0.386 1.479 3.725"}}], "run_times": ["ωB97X-D3(BJ) relaxations of a neutral species, with its vibrations, and its single points in four functionals and with spin–orbit coupling, and its ions at that structure, its Hartree–Fock orbitals and its dipole in small fields, in PySCF (26 atoms): 1,449 s on 16 vCPUs (AMD EPYC).", "search over the ions' shapes, conformers and spins, with the learned potential OrbMol-v2, 5 runs (3 to 26 atoms): 16 to 143 s each on 4 vCPUs (AMD EPYC).", "ωB97X-D3(BJ) relaxations of a cation, with its vibrations, and its single points in four functionals and with spin–orbit coupling, in PySCF (26 atoms): 2,173 s on 16 vCPUs (Intel Xeon).", "ωB97X-D3(BJ) relaxations of an anion, with its vibrations, and its single points in four functionals and with spin–orbit coupling, in PySCF (26 atoms): 2,303 s on 16 vCPUs (Intel Xeon).", "ωB97X-D3(BJ) relaxations of a neutral species, with its vibrations, and its single points in four functionals and with spin–orbit coupling, and its ions at that structure, its Hartree–Fock orbitals and its dipole in small fields, in PySCF, 2 runs (15 to 23 atoms): 995 to 2,650 s each on 8 vCPUs (AMD EPYC).", "ωB97X-D3(BJ) relaxations of a cation, with its vibrations, and its single points in four functionals and with spin–orbit coupling, in PySCF, 2 runs (15 to 23 atoms): 608 to 1,356 s each on 8 vCPUs (AMD EPYC).", "ωB97X-D3(BJ) relaxations of an anion, with its vibrations, and its single points in four functionals and with spin–orbit coupling, in PySCF, 2 runs (15 to 23 atoms): 789 to 2,110 s each on 8 vCPUs (AMD EPYC).", "ωB97X-D3(BJ) relaxations of a neutral species, with its vibrations, and its single points in four functionals and with spin–orbit coupling, and its ions at that structure, its Hartree–Fock orbitals and its dipole in small fields, in PySCF, 2 runs (3 to 11 atoms): 36 to 657 s each on 4 vCPUs (AMD EPYC).", "ωB97X-D3(BJ) relaxations of a cation, with its vibrations, and its single points in four functionals and with spin–orbit coupling, in PySCF, 2 runs (3 to 11 atoms): 22 to 291 s each on 4 vCPUs (AMD EPYC).", "ωB97X-D3(BJ) relaxations of an anion, with its vibrations, and its single points in four functionals and with spin–orbit coupling, in PySCF, 2 runs (3 to 11 atoms): 26 to 451 s each on 4 vCPUs (AMD EPYC).", "search over shapes, conformers and spins, with the learned potential OrbMol-v2 (15 atoms): 35 s on 4 vCPUs (AMD EPYC)."]}